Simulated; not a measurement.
{"formula": "Na3CeNp2Se6", "space_group": "C2/m", "property": "magnetic ordering temperature, exchange couplings and magnons", "method": {"name": "r²SCAN+rVV10 fit to collinear orders' energies, with a classical Monte Carlo", "program": "The DFT code and UppASD 6.0.2", "known_error": "Our tests had too few crystals with such spins to give its error."}, "notes": ["These values belong to the calculated collinear order, which may well not be the real one, and another order would have others.", "The Curie–Weiss temperature is much rougher than an ordering temperature, and can have the wrong sign where couplings compete.", "The remaining notes are on the crystal's structure and ground state.", "r²SCAN leaves the 4f electron of trivalent Ce at the Fermi level, which can make an insulator a metal. A partly filled 4f shell has several states in r²SCAN, and a calculation can end in one that is up to 0.1 eV per atom above the lowest.", "A partly filled 5f shell has several states in r²SCAN, and a calculation can end in one that is up to 0.1 eV per atom above the lowest, with another gap and another ranking of the magnetic orders.", "The ground state's moments on neptunium are the spins alone, without the orbital moments that spin–orbit coupling brings. The real moments on neptunium, and their order, may be quite different, or they may vanish.", "r²SCAN puts the filled 5f levels of neptunium too high and the empty ones too low, so the real gap may be much wider than r²SCAN's.", "With spin–orbit coupling a gap in r²SCAN+rVV10 is usually too narrow, so it needn't be nearer the real one than the gap without.", "r²SCAN+rVV10 can choose the wrong magnetic order, or give one to a crystal that really has none."], "caution": "Some of these results are doubtful; see the notes after them.", "structure": {"cell": {"a": 7.373, "b": 12.786, "c": 7.278, "beta": 109.78}, "sites": [["Na", "2a", 0, 0, 0], ["Na", "4g", 0, 0.3339, 0], ["Ce", "2d", 0, 0.5, 0.5], ["Np", "4h", 0, 0.1666, 0.5], ["Se", "4i", 0.243, 0, 0.7397], ["Se", "8j", 0.2479, 0.332, 0.7391]], "relaxed_in": "r²SCAN+rVV10", "starting_structure": "a calculated one from the Alexandria database"}, "values": {"curie_temperature_K": null}, "ground_state": {"method": "r²SCAN+rVV10", "program": "dft", "energy_above_hull_meV_per_atom": 0, "magnetic_order": "ferromagnetic", "kind_of_order_is_decided_in_this_method": false}, "notes_on_the_results": {"notes": ["The fit is too poor for any of the figures below to be given as a value. Such a misfit comes from couplings of more than two spins, from orbitals that are filled differently in different orders, or from longer couplings than could be fitted.", "The couplings are from the energies of collinear orders, with the relaxed crystal held. 33 runs were made, in cells of up to 24 atoms, of which 6 are left out, for moments that changed their sizes or directions. The k-meshes have 30 to 64 points.", "They are fitted to E = −Σ J e·e over pairs of unit vectors, so a positive J favours parallel spins. There are 7 couplings, out to 7.3 Å, which take in those of longer bonds. Of the couplings, 4 are too small to tell from none, and taken as none. The fit has no separate term for one bond within that reach, at 7.28 Å, so its coupling is either missing or taken in by others. The fit misses the energies by 22 meV per spin, where those energies span 140 meV per spin. The spins are Ce 1.0 and Np 4.0 μB, by the orders' net moments. Spin–orbit coupling is left out, and the functional describes the f moments of Ce and Np badly, so what follows may be far from the truth.", "The chief couplings in meV, each with the first atom's number of such neighbours: Np–Np −26.6 (2 at 4.26 Å), +27.5 (2 at 7.28 Å); Ce–Ce +61.7 (2 at 7.28 Å).", "All of one atom's couplings add up to: Ce +123, Np +1.77 meV.", "Cooled in UppASD, the model ends in a spiral or canted state, 36 meV per spin below this order. That gain is 62.7% of the cooled state's energy. In that state the Np–Np pairs at 4.26 Å that are parallel in this order have a mean cosine of −1.00. The gain is under twice what the fit misses its own energies by, so it doesn't show which state is really lower.", "In a classical Monte Carlo (UppASD) the cooled state orders at 173 K, against 477 K in mean field. That state isn't the collinear order that was calculated. In one direction its order has next to no stiffness, since its layers or chains are hardly coupled or since couplings cancel, and a lone layer or chain of such spins never quite orders. So the Monte Carlo's figure is only an estimate: the temperature at which the order spreads across the finite sample that was simulated, or across one of its layers. Whether and where the real crystal orders would depend on its anisotropy and on quantum fluctuations, which are left out. The Curie–Weiss temperature is +21 K for these classical spins.", "With the same couplings, quantum spins that all had one S would have mean-field and Curie–Weiss temperatures (S + 1)/S times as large as these classical ones. But the model's moments differ in size, and if the real spins do too, no such factor holds.", "The remaining notes are on the crystal's structure and ground state.", "The magnetic order is undecided, since the lowest states are too close to rank with confidence.", "The gap depends on the order: in r²SCAN+rVV10 and on the same k-points, another state, with opposed spins and no net moment, has a gap that is 0.11 eV wider."]}, "run_times": {"this_property": ["r²SCAN+rVV10 single point, 33 runs (spin-polarised): from 2.4 min to 95 min (both of those: 24 atoms, 32 k-points) on 16 vCPUs, summing to 9.6 h.", "r²SCAN+rVV10 single point, with its SCF unconverged, 6 runs (24 atoms, 32 k-points, spin-polarised): 5.1 to 18 min each on 16 vCPUs, summing to 68 min.", "UppASD, classical Heisenberg Monte Carlo temperature scan with the model's ground state (3 spins and 5 couplings per cell, supercells of some thousands of spins): 44 s on 16 vCPUs (AMD EPYC).", "Together these used 171 vCPU-hours."]}}